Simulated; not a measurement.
{"formula": "TiS2", "space_group": "P-3m1", "property": "relaxed structure and ground state", "method": {"name": "PBE", "program": "VASP 6.6.1", "in_general": "The crystal is relaxed with density functional theory in VASP, a plane-wave PAW code, using PBE, a GGA functional, with spin. DFT starts from a learned potential's guess (PET-MAD or PET-OMat) where that lies near the starting structure, and from the starting structure too where the guess goes far. A few collinear magnetic orders are tried wherever a moment survives, and the relaxation keeps the starting symmetry unless such an order lowers it. All this is at 0 K, for perfectly ordered crystals, without zero-point energy, spin–orbit coupling, a Hubbard U or long-range dispersion forces. VASP gives the energies, forces and stresses, and our own optimiser moves the atoms and the cell, with the stress corrected for the finite cutoff."}, "values": {"volume_Å3_per_atom": 22.09, "density_g_per_cm3": 2.81, "formation_energy_eV_per_atom": -1.3, "band_gap_eV": 0.0, "magnetic_order": "none"}, "structure": {"cell": {"a": 3.416, "c": 6.556}, "sites": [["Ti", "1a", 0, 0, 0], ["S", "2d", "1/3", "2/3", 0.2163]], "relaxed_in": "PBE", "starting_structure": "a measured one from the Crystallography Open Database", "before_relaxation": {"space_group": "P-3m1", "cell": {"a": 3.412, "c": 5.695}, "sites": [["Ti", "1a", 0, 0, 0], ["S", "2d", "1/3", "2/3", 0.25]]}}, "measured": ["Measured at an unlisted temperature: a = 3.412 Å and c = 5.695 Å (Ehrlich, Zeitschrift für anorganische und allgemeine Chemie 260, 1, 1949; COD 1537865). The relaxed volume is 15.4% larger. In the measured cell, the relaxed fractional coordinates put every atom within 0.20 Å of its measured place."], "notes_on_the_results": {"notes": ["Relaxed TiS₂: space group P-3m1, 3 atoms in the primitive cell, 22.09 Å³ per atom, 2.81 g/cm³", "Neighbours: Ti has 6 S at 2.43 Å [TiS₆ octahedron]. S has 3 Ti at 2.43 Å. The shortest Ti–Ti distance is 3.42 Å.", "The strongest bonds, judged by their lengths, form layers, and the shortest contact between those is S–S at 4.21 Å.", "Formation energy: −1.300 eV per atom, from hcp Ti (space group P6_3/mmc) and orthorhombic S₈ (space group Fddd).", "Magnetism: no moments. No lower state came from starting with parallel spins.", "Band gap (PBE): none, or under 0.05 eV, as the valence and conduction bands touch or nearly do. The density of states at the Fermi level, averaged over about 0.1 eV, is 0.07 per eV per atom."]}, "run_times": {"this_calculation": ["VASP, PBE single point, 3 runs (3 atoms, light settings): from 10 s (81 k-points, spin-polarised) to 16 s (405 k-points, spin-polarised) on 16 vCPUs, summing to 37 s.", "The learned potential PET-OMat, finite-difference Hessian to precondition DFT's relaxation, 3 runs (3 atoms): 7 s each on 4 vCPUs (Intel Xeon), summing to 21 s.", "VASP, PBE relaxation, 3 runs (3 atoms): from 34 s (375 k-points, 3 steps) to 68 s (1,944 k-points, 3 steps) on 16 vCPUs (AMD EPYC), summing to 2.6 min.", "VASP, PBE single point with band energies (3 atoms, 864 k-points, bands at 962 k-points): 56 s on 16 vCPUs (AMD EPYC).", "Together these used 68 vCPU-minutes."]}}